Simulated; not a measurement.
{"property": "XPS core-level shifts at a defect", "host": "wurtzite AlN", "formula": "AlN", "space_group": "P6_3mc", "defect": "Sc on a site of Al next to an interstitial N", "symbol": "Sc_Al–N_i(-3)", "charge": -3, "series": ["Core-level shifts of Sc in wurtzite AlN", "Core-level shifts of the host's atoms around a guest on a site of Al next to an interstitial N in wurtzite AlN"], "method": "Every value is calculated by DFT, and not measured, in the plane-wave PAW program VASP 6.6.1. The cell has 160 sites, on a lattice from r²SCAN in our DFT code, with one mean-value k-point, a cutoff of 410 eV and the PAW files Al_GW, N and Sc_sv. The start is the lowest state of this charge in an earlier search of many sites, shapes and spins, in r²SCAN and HSE06. Its relaxation is in the meta-GGA r²SCAN, as a closed shell. That state's bonds, charges and core levels are used to choose at most three atoms, within 5.5 Å of the defect. On that structure, r²SCAN, the screened hybrid HSE06 and the GGA PBEsol give each one's binding energy as the difference of two total energies (ΔSCF), without and with a whole core hole. Its electron leaves the cell, the valence electrons relax, and the atoms and the other core electrons are held. The hole has no spin, and there is no spin–orbit coupling. Such an energy holds a constant of the PAW file, so only its shift is given, from a reference in the same supercell. Our own code aligns each cell with the perfect one by its far atoms' core levels, and takes out the potential of a charged defect's images, as Kumagai and Oba's point charges (Phys. Rev. B 89, 195205) in the crystal's calculated static permittivity. Bader charges are from critic2, with the smooth valence density summed in the whole density's basins, so they can differ from all-electron ones. The warm-ups start from neutral atoms' density, which in a charged cell draws a harmless warning from VASP's mixer (BRMIX).", "definitions": "A positive shift is to a higher binding energy. It's that between two peaks of one sample, with one Fermi level, in the limit of few defects. A defect that moves the Fermi level also moves all the peaks together, which isn't counted. A charged defect's own potential is counted, with no screening by free carriers or by a nearby defect of the other sign. The initial-state part is from the Kohn–Sham core level in the ground state, and the screening part is the rest, which is negative where the electrons screen the hole better than at the reference. The final state is the one that an SCF with a closed shell reached, and there are no satellites, widths or intensities. Few atoms lie beside a dilute defect, so a shift doesn't show that its peak could be seen. A small v is a vacancy.", "lab_check": "This method missed its lab check, whose mark was a mean miss of 25%. On 36 shifts of a host's atom with one or two known bonds changed, r²SCAN's mean miss was 0.63 eV, or 56% of the measured shifts' mean size (59% in HSE06 and 52% in PBEsol). Of the 34 that were measured at 0.3 eV or more, it gave 33 the right sign and 1 almost no shift, but it gave the smaller shift of Si–H in silicon the wrong sign. All are lines of O, C, Si, Ge or As, so no metal's line was checked, and none was measured at a lone defect in a bulk crystal. They are of the same bond at a surface, at an interface or in a film, where its strain, screening and charge differ. Our shift was too large in 13 of the 14 where our defect was charged (mostly O–H), and too small in 15 of the 22 where it was neutral. On 6 shifts between two forms of a guest, mostly in heavily doped or implanted samples, r²SCAN's mean miss was 2.55 eV (89%), with every sign right. Most of that miss is from two shifts in SiO₂ between forms of opposite charge, which it made about 2.5 times too large.", "known_error": "In our tests in r²SCAN, a cell about twice as large moved 35 shifts at 16 charged defects by a mean 0.02 eV (1.5% of their mean size) and at most 0.08, and 12 shifts at 6 neutral ones by a mean 0.04 eV (6%) and at most 0.15, at a deep defect in silicon. A cutoff of 600 eV with harder PAW files for the light elements moved 20 shifts by a mean 0.01 eV (0.7%). Like atoms' core levels in the perfect cells differ by up to 0.04 eV, and mostly by under 0.01, so a shift of under 0.1 eV means little. Searching 61 defects again, with three times the random moves, found a lower state at 7 of their 183 stable charges (4%).", "notes": ["In our tests on a few gas molecules, the frozen core of this PAW file for Al put two Al 2p shifts a mean 0.15 eV (12%) off all-electron ΔSCF's in PySCF."], "lines": [{"line": "Sc 2p", "atom": "Sc1", "which": "the defect's own Sc", "neighbours_in_r²SCAN": "5 N at 2.10 to 2.14 Å", "Bader_charge_in_r²SCAN_e": 1.81, "against": "the line of Sc_Al(0) in the same crystal", "shift_eV": {"r²SCAN": -2.33, "HSE06": -2.33, "PBEsol": -2.27}, "agreement_between_methods": "The three methods agree on the sign. They span 0.06 eV, or 3% of their mean size.", "parts_in_r²SCAN_eV": {"initial_state": -2.09, "screening": -0.24}, "alignment_and_images_included_in_r²SCAN_eV": -1.17, "reference_sites_in_r²SCAN": [{"neighbours": "4 N at 2.04 to 2.08 Å", "Bader_charge_e": 1.85}]}, {"line": "N 1s", "atom": "N2", "which": "part of the defect itself, on no site of N's own or sharing one", "neighbours_in_r²SCAN": "5 Al at 1.91 to 2.03 Å, 1 Sc at 2.12 Å and 3 N at 2.28 to 2.33 Å", "Bader_charge_in_r²SCAN_e": -2.3, "against": "the line of N in the perfect crystal", "shift_eV": {"r²SCAN": -3.9, "HSE06": -3.89, "PBEsol": -3.64}, "agreement_between_methods": "The three methods agree on the sign. They span 0.26 eV, or 7% of their mean size.", "parts_in_r²SCAN_eV": {"initial_state": -3.68, "screening": -0.22}, "alignment_and_images_included_in_r²SCAN_eV": -1.15, "reference_sites_in_r²SCAN": [{"neighbours": "4 Al at 1.89 to 1.90 Å", "Bader_charge_e": -2.4}]}, {"line": "Al 2p", "atom": "Al4", "which": "the Al whose bonds the defect changes most, or one of several such, which is on or near a site of its own, 1.9 Å from the nearest part of the defect", "neighbours_in_r²SCAN": "5 N at 1.92 to 2.04 Å", "Bader_charge_in_r²SCAN_e": 2.41, "against": "the line of Al in the perfect crystal", "shift_eV": {"r²SCAN": -1.86, "HSE06": -1.87, "PBEsol": -1.82}, "agreement_between_methods": "The three methods agree on the sign. They span 0.05 eV, or 3% of their mean size.", "parts_in_r²SCAN_eV": {"initial_state": -1.71, "screening": -0.15}, "alignment_and_images_included_in_r²SCAN_eV": -1.13, "reference_sites_in_r²SCAN": [{"neighbours": "4 N at 1.89 to 1.90 Å", "Bader_charge_e": 2.4}]}], "structure_in_r²SCAN": {"shape": "One Sc lies on a 4-fold site of Al, with 5 N at 2.10 to 2.14 Å. One N lies between the sites, with 5 Al at 1.91 to 2.03 Å, 1 Sc at 2.12 Å and 3 N at 2.28 to 2.33 Å. Those two atoms are 2.12 Å apart.", "largest_force_eV_per_Å": 0.01, "triplet_above_the_closed_shell_at_this_structure_and_k_point_eV": 3.59, "nearest_and_most_shifted_atoms": {"columns": "atom, x, y and z (Å from the defect's middle), Bader charge (e), and initial-state shift (eV; Al 2p, N 1s and Sc 2p) from its own site in the perfect crystal, or for one of the defect's own atoms from its reference", "rows": ["Sc1 -0.759 0.432 0.599 +1.81 -2.09", "N2 0.759 -0.431 -0.599 -2.30 -3.68", "Al3 2.163 -1.253 -1.599 +2.42 -1.65", "Al4 0.760 1.235 -1.610 +2.41 -1.71", "Al5 -0.685 -1.280 -1.618 +2.41 -1.69", "Al6 2.153 0.387 0.600 +2.41 -1.62", "Al7 0.744 -2.072 0.600 +2.41 -1.66", "N8 0.845 1.740 0.239 -2.22 -2.88", "N9 -1.064 -1.619 0.224 -2.23 -2.91", "N10 -2.538 1.468 0.079 -2.30 -1.57", "N11 -0.845 0.486 2.741 -2.30 -1.45", "N12 2.562 -1.496 0.308 -2.36 -2.84", "N13 2.350 0.505 -2.436 -2.39 -1.93", "N14 -0.909 0.524 -2.367 -2.39 -1.70", "N15 0.738 -2.301 -2.437 -2.39 -1.90", "Al16 -2.431 1.405 -1.794 +2.40 -1.39", "Al17 -2.544 -2.325 0.793 +2.39 -2.01", "Al18 0.724 3.383 0.796 +2.39 -1.95", "Al19 4.000 -2.321 0.813 +2.39 -2.01"]}, "references": {"Sc_Al(0)": "One Sc lies on a 4-fold site of Al, with 4 N at 2.04 to 2.08 Å."}, "primitive_cell_Å": ["3.1071 0.0000 0.0000", "-1.5536 2.6908 0.0000", "0.0000 0.0000 4.9789"], "supercell_matrix": [[-4, 0, 0], [1, -2, 2], [2, 5, 0]], "nearest_image_Å": 12.4}, "run_times": ["r²SCAN relaxation in VASP, with core levels and a triplet's single point, 2 runs (160 to 161 atoms): 415 to 481 s each on 16 vCPUs (AMD EPYC, Intel Xeon).", "r²SCAN relaxation of the perfect cell in VASP, with core levels (160 atoms): 205 s on 16 vCPUs (AMD EPYC).", "r²SCAN single point in VASP, and its Bader charges in critic2, 3 runs (160 to 161 atoms): 245 to 268 s each on 16 vCPUs (AMD EPYC, Intel Xeon).", "r²SCAN single points without a core hole and with each, in VASP, from a semilocal warm-up, 4 runs (160 to 161 atoms): 252 to 920 s each on 16 vCPUs (AMD EPYC).", "HSE06 single point without a core hole, in VASP, from a semilocal warm-up, 3 runs (160 to 161 atoms): 486 to 629 s each on 16 vCPUs (AMD EPYC, Intel Xeon).", "HSE06 single point with a core hole, in VASP, from a semilocal warm-up, 6 runs (160 to 161 atoms): 383 to 920 s each on 16 vCPUs (AMD EPYC).", "PBEsol single points without a core hole and with each, in VASP, from a semilocal warm-up, 4 runs (160 to 161 atoms): 89 to 546 s each on 16 vCPUs (AMD EPYC, Intel Xeon).", "PBEsol single point without a core hole, in VASP, from a semilocal warm-up (160 atoms): 59 s on 16 vCPUs (Intel Xeon)."]}